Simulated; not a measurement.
{"formula": "C2H7N7O3", "space_group": "Fdd2", "property": "electric field gradients and quadrupole couplings", "method": {"name": "r²SCAN+rVV10", "program": "dft", "known_error": "In our tests on 74 crystals, 83 quadrupole couplings of various elements lay typically 10% from the measured ones, and within 25% four times in five, though small ones can be far off."}, "notes": ["The gradients are for atoms at rest. Vzz is the tensor's principal value of largest size. A coupling is the size of eQVzz/h, for the isotope's tabulated quadrupole moment Q (Stone, IAEA, INDC(NDS)-0833, 2021). A site's number counts its element's sites in the structure's order.", "Our tests had no ²H, and no ¹⁴N in a molecule. Where water or a CH₃, NH₃ or NH₄ group turns, a measured coupling is an average, and can be far smaller.", "The remaining notes are on the crystal's structure and ground state.", "In a crystal of molecules, the gap in r²SCAN+rVV10 was typically 35 to 45% narrower than by G₀W₀ in our tests."], "caution": "Some of these results are doubtful; see the notes after them.", "structure": {"cell": {"a": 17.948, "b": 30.478, "c": 5.434}, "sites": [["C", "16b", 0.0924, 0.1587, 0], ["C", "16b", 0.1168, 0.2389, 0.0491], ["H", "16b", 0.0601, 0.14, 0.8675], ["H", "16b", 0.0544, 0.3331, 1.0003], ["H", "16b", 0.0692, 0.1553, 0.1846], ["H", "16b", 0.0774, 0.4596, 0.5804], ["H", "16b", 0.0742, 0.0175, 0.0714], ["H", "16b", 0.0999, 0.3976, 0.2497], ["H", "16b", 0.1114, 0.0807, 0.6156], ["O", "16b", 0.0159, 0.1152, 0.5084], ["O", "16b", 0.0326, 0.0511, 0.3448], ["O", "16b", 0.0614, 0.4085, 0.7317], ["N", "16b", 0.0043, 0.4142, 0.8609], ["N", "16b", 0.046, 0.2186, 0.7371], ["N", "16b", 0.0477, 0.2602, 0.7331], ["N", "16b", 0.0888, 0.2043, 0.9271], ["N", "16b", 0.091, 0.2739, 0.9246], ["N", "16b", 0.0901, 0.4887, 0.4934], ["N", "16b", 0.1038, 0.3165, 0.9913]], "relaxed_in": "r²SCAN+rVV10", "starting_structure": "a measured one from the Crystallography Open Database"}, "values": {"sites": {"C1": {"Vzz_1e21_V_per_m2": 4.41, "asymmetry": 0.11}, "C2": {"Vzz_1e21_V_per_m2": 1.07, "asymmetry": 0.83}, "H1": {"Vzz_1e21_V_per_m2": 2.72, "asymmetry": 0.09, "isotope": "2H", "quadrupole_coupling_size_MHz": 0.188, "highest_NQR_line_MHz": 0.145}, "H2": {"Vzz_1e21_V_per_m2": 3.17, "asymmetry": 0.19, "isotope": "2H", "quadrupole_coupling_size_MHz": 0.219, "highest_NQR_line_MHz": 0.175}, "H3": {"Vzz_1e21_V_per_m2": 2.65, "asymmetry": 0.1, "isotope": "2H", "quadrupole_coupling_size_MHz": 0.183, "highest_NQR_line_MHz": 0.142}, "H4": {"Vzz_1e21_V_per_m2": 2.75, "asymmetry": 0.22, "isotope": "2H", "quadrupole_coupling_size_MHz": 0.19, "highest_NQR_line_MHz": 0.153}, "H5": {"Vzz_1e21_V_per_m2": 3.29, "asymmetry": 0.16, "isotope": "2H", "quadrupole_coupling_size_MHz": 0.227, "highest_NQR_line_MHz": 0.179}, "H6": {"Vzz_1e21_V_per_m2": 2.71, "asymmetry": 0.09, "isotope": "2H", "quadrupole_coupling_size_MHz": 0.187, "highest_NQR_line_MHz": 0.145}, "H7": {"Vzz_1e21_V_per_m2": 3.22, "asymmetry": 0.19, "isotope": "2H", "quadrupole_coupling_size_MHz": 0.223, "highest_NQR_line_MHz": 0.177}, "O1": {"Vzz_1e21_V_per_m2": 21.5, "asymmetry": 0.81, "isotope": "17O", "quadrupole_coupling_size_MHz": 13.3, "highest_NQR_line_MHz": 3.63}, "O2": {"Vzz_1e21_V_per_m2": 21.5, "asymmetry": 0.87, "isotope": "17O", "quadrupole_coupling_size_MHz": 13.3, "highest_NQR_line_MHz": 3.6}, "O3": {"Vzz_1e21_V_per_m2": 21.3, "asymmetry": 0.81, "isotope": "17O", "quadrupole_coupling_size_MHz": 13.2, "highest_NQR_line_MHz": 3.6}, "N1": {"Vzz_1e21_V_per_m2": -0.181, "asymmetry": 0.02, "Vzz_axis": "at 73° to its shortest bond (to O)", "isotope": "14N", "quadrupole_coupling_size_MHz": 0.09, "highest_NQR_line_MHz": 0.068}, "N2": {"Vzz_1e21_V_per_m2": -8.81, "asymmetry": 0.73, "Vzz_axis": "at 46° to its shortest bond (to N)", "isotope": "14N", "quadrupole_coupling_size_MHz": 4.35, "highest_NQR_line_MHz": 4.06}, "N3": {"Vzz_1e21_V_per_m2": -8.66, "asymmetry": 0.72, "Vzz_axis": "at 46° to its shortest bond (to N)", "isotope": "14N", "quadrupole_coupling_size_MHz": 4.28, "highest_NQR_line_MHz": 3.98}, "N4": {"Vzz_1e21_V_per_m2": -7.94, "asymmetry": 0.49, "Vzz_axis": "at 86° to its shortest bond (to C)", "isotope": "14N", "quadrupole_coupling_size_MHz": 3.92, "highest_NQR_line_MHz": 3.42}, "N5": {"Vzz_1e21_V_per_m2": -9.79, "asymmetry": 0.26, "Vzz_axis": "at 89° to its shortest bond (to C)", "isotope": "14N", "quadrupole_coupling_size_MHz": 4.84, "highest_NQR_line_MHz": 3.95}, "N6": {"Vzz_1e21_V_per_m2": -7.52, "asymmetry": 0.56, "Vzz_axis": "at 88° to the line to its nearest atom, an H", "isotope": "14N", "quadrupole_coupling_size_MHz": 3.72, "highest_NQR_line_MHz": 3.31}, "N7": {"Vzz_1e21_V_per_m2": -12.2, "asymmetry": 0.97, "isotope": "14N", "quadrupole_coupling_size_MHz": 6.04, "highest_NQR_line_MHz": 6.0}}}, "ground_state": {"method": "r²SCAN+rVV10", "program": "dft", "energy_above_hull_meV_per_atom": 459, "magnetic_order": "none"}, "notes_on_the_results": {"notes": ["By Löwdin's projections, N2's p orbital along the axis of Vzz holds 1.46 electrons, and the two across it 1.05 each on average; N5's p orbital along the axis of Vzz holds 1.50 electrons, and the two across it 1.09 each on average; N7's p orbital along the axis of Vzz holds 1.79 electrons, and the two across it 1.17 each on average. These counts move charge from anions to cations, so they compare only between sites with like neighbours, and to about 0.03 electron. In our tests such counts followed large changes of a gradient, but not always those of about 10%.", "Where the asymmetry is near 1, Vzz's sign and axis say little."]}, "run_times": {"this_property": ["r²SCAN+rVV10 single point with electric field gradients (76 atoms, 81 k-points): 47 s on 16 vCPUs (Intel Xeon).", "r²SCAN+rVV10 single point (76 atoms, 81 k-points): 1.7 min on 16 vCPUs (Intel Xeon).", "Together these used 40 vCPU-minutes."]}}